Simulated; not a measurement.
{"formula": "Sr5CaSb4", "space_group": "C2/m", "property": "orbital make-up of the electronic states", "method": {"name": "r²SCAN+rVV10, with Löwdin's projections of the states", "program": "our DFT code", "known_error": "In our tests on 61 crystals, our DFT code and VASP agreed within 0.05 eV on a centre and 1 point on a share nine times in ten, but another choice of orbitals often changes a share by 10 to 60% of itself, and typically moves a centre by 0.1 eV, or by 0.3 for an early metal's d and 0.7 for a metal's p."}, "notes": ["Our DFT code projects the states on free atoms' orbitals, made orthogonal by Löwdin's method, and our own script averages over energy, so counts and shares are approximate.", "A shell's centre is the mean energy of the middle 80% of its filled states, over all its element's atoms, and its marks are the means around their 10% and 90% points. Its count includes its share of the bonds, so a formally empty shell has one too.", "Energies are from the valence-band top, and states are counted down to −17 eV. A shell may have gaps between its marks, so its centre is a mean and needn't be a level. Weight in a distant band can pull a mark far out, and the centre too.", "The shares of the highest filled and the lowest empty state are means over any states that are degenerate with them. Those within 0.3 eV can differ, since a flatter band nearby can outweigh that state.", "The rest of the states lies in shells that aren't named, such as most elements' outer s, or in no orbital, as between the atoms. Most metals' empty p shells aren't projected on, so their neighbours' counts and shares take in part of that weight.", "The empty d shells of Sr and Ca are projected on for the shares, and not for the counts.", "The d shells of Sr and Ca are wide enough to take in part of the neighbours' states, so their weight in the filled states can be too high.", "These states are calculated without spin–orbit coupling, which would split Sb 5p."], "caution": "The crystal's structure or ground state is in some doubt; see the notes after the results.", "structure": {"cell": {"a": 17.599, "b": 5.272, "c": 8.155, "beta": 91.76}, "sites": [["Sr", "2a", 0, 0, 0], ["Sr", "4i", 0.3386, 0, -0.0079], ["Sr", "4i", 0.3429, 0, 0.5171], ["Ca", "2c", 0, 0, 0.5], ["Sb", "4i", 0.1892, 0, 0.2478], ["Sb", "4i", 0.4807, 0, 0.2565]], "relaxed_in": "r²SCAN+rVV10", "starting_structure": "a calculated one from the Alexandria database"}, "values": {"filled_shells": {"Sb 5s": {"electrons_per_atom": 1.8, "centre_eV": -8.96, "lower_mark_eV": -9.3, "upper_mark_eV": -8.2}, "Sb 5p": {"electrons_per_atom": 4.9, "centre_eV": -2.11, "lower_mark_eV": -3.1, "upper_mark_eV": -1.1}}, "shares_within_0.3_eV_of_the_valence_band_top_percent": {"Sb 5p": 74, "Sr 4d": 17, "Ca 3d": 3, "Sb 5s": 1, "the rest": 5}, "shares_within_0.3_eV_of_the_conduction_band_bottom_percent": {"Sr 4d": 74, "Ca 3d": 11, "Sb 5p": 5, "Sb 5s": 1, "the rest": 10}, "shares_of_the_highest_filled_state_percent": {"Sb 5p": 80, "Sr 4d": 16, "the rest": 4}, "shares_of_the_lowest_empty_state_percent": {"Sr 4d": 76, "Ca 3d": 11, "Sb 5p": 3, "Sb 5s": 1, "the rest": 10}}, "ground_state": {"method": "r²SCAN+rVV10", "program": "our DFT code", "energy_above_hull_meV_per_atom": 94, "magnetic_order": "none"}, "notes_on_the_results": {"notes": ["The remaining notes are on the crystal's structure and ground state.", "In r²SCAN+rVV10, a gap as narrow as this crystal's is often half the real one, or less."]}, "run_times": {"this_property": ["Our DFT code, r²SCAN+rVV10 single point with density of states, 2 runs (10 atoms, 144 k-points, 847-point k-mesh for the density of states): 51 s each on 16 vCPUs (AMD EPYC).", "Of these, the runs added for the analysis of the shells (methods run: r²SCAN+rVV10) used 14 vCPU-minutes.", "Of these, the runs added for the analysis of the band edges (methods run: r²SCAN+rVV10) used 14 vCPU-minutes.", "A calculation may also rest on runs that weren't added for it."]}}